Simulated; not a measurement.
{"material": "amorphous Ta₆₂Hf₁₇Ge₁₁Si₁₀ oxide", "family": "optical oxide films and glasses", "design": {"base": "Ta", "second": "Hf", "second_percent": 17, "third": "Ge", "third_percent": 11, "fourth": "Si", "fourth_percent": 10}, "nominal_atomic_percent": {"Ge": 3.32, "Hf": 5.14, "O": 69.79, "Si": 3.02, "Ta": 18.73}, "method": "One cell of this glass, which learned potentials quenched from the melt and DFT then relaxed. One cell's values scatter about the glass's. Springs kept the hot anions from pairing. So fast a quench leaves more disorder than a real glass has, and the composition may really crystallise or unmix. VASP then calculated the cells in r²SCAN+rVV10 at one k-point, without spin. A cell counts as relaxed if no force is over 0.15 eV/Å. A learned potential proposes how the ions follow a strain or a field, and directions in which it slides are pinned. That can leave one cell's modulus a fifth too high. The moduli are Voigt's averages, an upper bound. Neighbours are counted within 1.32 times the cation's usual distance to its three nearest anions, and their means are over the cations. The mean bond length averages each kind of bond's median. The formation energy is from the elements' crystals and molecules, whose runs had their own cutoff and k-meshes, with no correction. The electrons' responses are plain r²SCAN's. The spectrum is of independent electrons on a finer mesh, with the empty bands raised by HSE06's shift. Tauc's line is fitted where α is 30,000 to 200,000 per cm, and no gap is given where it ends well below the cells' lowest transitions. The index is at 633 nm, from ε∞ in a finite field, with that spectrum's dispersion.", "check_against_measurements": {"summary": "Against measurements on dense films and bulk glasses of oxides and oxynitrides, this method's mean error, and its root-mean-square error in a change, were: density 1% low and 5% (45 cases); Young's modulus 18% low and 21% (29 cases); index 1% high and 3% (34 cases); dielectric constant κ 3% low and 37% (76 cases); Tauc gap 13% low and 23% (31 cases, and 1 with no value). Over amorphous materials of all sorts, they were 1% high and 2% for 50 bond lengths, and 1% high and 13% for 53 coordination numbers. No formation energy or thermal conductivity was compared.", "properties": {"density": {"bar": "met", "least_change_taken_as_resolved": "12%"}, "Young's modulus": {"bar": "missed, with an error in a change of 21% (23% among films), against a bar of 11% and 64% for predicting no change", "least_change_taken_as_resolved": "26%"}, "refractive index": {"bar": "missed, with an error in a change of 4.1% among films, against a bar of 3.5% and 19% for predicting no change", "least_change_taken_as_resolved": "7%"}, "dielectric constant κ": {"bar": "missed, with an error in a change of 37% (45% among films), against a bar of 15% and 90% for predicting no change", "least_change_taken_as_resolved": "57%"}, "Tauc gap": {"bar": "missed, with an error in a change of 23%, against a bar of 9% and 39% for predicting no change", "least_change_taken_as_resolved": "26%"}, "mean bond length": {"bar": "missed, with an error in a change of 2.7% among films, against a bar of 2% and 22% for predicting no change", "least_change_taken_as_resolved": "4%"}, "mean coordination number": {"bar": "missed, with an error in a change of 13% (15% among films), against a bar of 10% and 69% for predicting no change", "least_change_taken_as_resolved": "17%"}}}, "atoms_in_the_cell": {"Ge": 3, "Hf": 5, "O": 67, "Si": 3, "Ta": 18}, "density_g_per_cm3": 6.643, "youngs_modulus_gpa": 84.923, "mean_coordination": 5.379, "mean_bond_length_angstrom": 1.947, "formation_energy_ev_per_atom": -2.997, "static_dielectric_constant": 12.169, "refractive_index": 1.949, "tauc_gap_ev": 4.885, "bulk_modulus_gpa": 63.592, "shear_modulus_gpa": 33.24, "electronic_dielectric_constant": 3.669, "hse06_gap_between_levels_at_gamma_ev": 4.725, "failures": [], "structure_from_the_learned_potential": {"cubic_cell_side_angstrom": 11.232, "positions_angstrom": {"Ge": [[0.817, 1.325, 4.267], [10.313, 6.031, 9.463], [1.224, 8.243, 10.798]], "Hf": [[7.132, 5.053, 9.491], [8.951, 5.355, 6.426], [6.384, 10.664, 9.208], [6.917, 2.758, 6.911], [5.035, 9.763, 3.772]], "O": [[0.462, 8.405, 6.895], [2.745, 7.456, 10.944], [7.675, 1.98, 0.979], [10.578, 2.544, 0.574], [4.438, 9.975, 1.396], [2.391, 0.058, 1.989], [5.474, 8.073, 2.655], [3.047, 9.239, 3.51], [0.904, 4.495, 1.358], [9.044, 3.217, 3.049], [3.66, 7.826, 8.268], [8.081, 4.201, 7.921], [3.9, 0.539, 10.683], [9.735, 1.458, 9.509], [6.493, 10.948, 11.231], [0.94, 9.137, 1.019], [7.482, 9.469, 1.642], [4.364, 6.019, 4.196], [6.447, 9.032, 7.475], [3.816, 4.957, 1.769], [1.174, 2.314, 2.916], [2.657, 9.967, 6.617], [1.395, 9.429, 9.513], [6.976, 1.159, 8.262], [6.902, 9.434, 4.522], [7.776, 6.895, 6.342], [10.562, 1.824, 4.956], [4.629, 8.578, 5.408], [11.073, 7.369, 10.295], [8.285, 10.349, 9.173], [9.356, 4.747, 1.059], [3.672, 5.319, 9.467], [5.306, 3.198, 5.561], [10.428, 5.91, 7.738], [11.0, 4.602, 10.221], [5.527, 0.398, 2.721], [8.842, 1.868, 6.736], [8.093, 3.791, 5.398], [0.534, 10.881, 3.854], [4.495, 0.29, 5.1], [6.794, 5.44, 2.448], [10.433, 5.794, 5.089], [2.396, 4.395, 4.005], [3.322, 4.903, 6.511], [8.578, 10.402, 6.599], [3.853, 2.247, 2.869], [10.888, 11.062, 7.635], [1.989, 1.382, 5.572], [4.677, 10.813, 7.857], [6.455, 3.03, 2.982], [5.648, 3.886, 8.316], [6.996, 1.389, 5.139], [9.64, 0.073, 0.555], [9.641, 8.389, 5.192], [8.644, 6.222, 9.859], [5.304, 7.026, 0.498], [4.042, 2.145, 7.484], [5.956, 6.533, 9.07], [0.486, 8.132, 3.546], [2.419, 3.101, 9.168], [8.497, 0.6, 3.174], [0.757, 0.765, 10.681], [5.378, 8.947, 10.101], [2.831, 2.388, 0.635], [2.173, 0.495, 8.352], [1.918, 6.667, 5.283], [6.829, 4.243, 0.018]], "Si": [[3.009, 5.524, 4.999], [10.761, 4.149, 0.529], [10.433, 1.219, 10.924]], "Ta": [[3.93, 0.776, 1.449], [7.74, 3.83, 1.652], [3.789, 4.012, 8.09], [7.942, 8.802, 5.897], [1.085, 9.924, 7.771], [0.101, 7.395, 5.239], [5.863, 9.003, 0.77], [4.588, 9.008, 7.156], [8.771, 2.102, 4.492], [1.424, 9.599, 2.793], [7.977, 0.174, 1.428], [2.365, 1.45, 10.038], [5.122, 6.166, 2.436], [3.368, 0.655, 6.635], [9.033, 0.453, 7.979], [5.434, 2.041, 4.127], [2.373, 3.643, 2.227], [4.358, 7.044, 9.917]]}}, "structure_relaxed_by_dft": {"cubic_cell_side_angstrom": 11.135, "positions_angstrom": {"Ge": [[0.926, 1.412, 4.256], [10.185, 6.112, 9.332], [1.22, 8.272, 10.629]], "Hf": [[7.055, 4.996, 9.423], [8.873, 5.286, 6.312], [5.949, 10.951, 9.422], [6.842, 2.719, 6.911], [4.871, 9.575, 3.72]], "O": [[0.643, 8.363, 6.731], [2.703, 7.428, 10.898], [7.724, 1.959, 1.083], [10.569, 2.595, 0.51], [4.471, 9.785, 1.485], [2.505, 11.123, 1.826], [5.59, 7.937, 2.618], [2.963, 8.871, 3.268], [1.005, 4.5, 1.297], [9.024, 3.133, 3.111], [3.585, 7.814, 8.172], [8.046, 4.153, 7.887], [3.991, 0.48, 10.385], [9.584, 1.409, 9.49], [6.225, 11.108, 0.326], [0.808, 9.149, 0.927], [7.624, 9.33, 1.39], [4.384, 5.879, 4.145], [6.253, 8.695, 7.237], [3.891, 4.838, 1.683], [1.198, 2.236, 2.774], [2.69, 10.088, 6.469], [1.603, 9.437, 9.362], [6.831, 1.332, 8.375], [6.777, 9.34, 4.435], [7.596, 6.711, 6.129], [10.57, 1.833, 5.023], [4.418, 8.346, 5.262], [10.936, 7.551, 9.979], [7.818, 10.35, 9.32], [9.34, 4.744, 1.147], [3.628, 5.323, 9.414], [4.799, 2.417, 5.894], [10.288, 5.97, 7.608], [10.92, 4.743, 10.136], [5.61, 0.319, 2.765], [8.722, 1.756, 6.753], [7.956, 3.695, 5.382], [0.758, 10.841, 3.924], [4.401, 0.087, 4.972], [6.856, 5.392, 2.519], [10.301, 5.72, 4.95], [2.465, 4.232, 3.893], [3.262, 4.813, 6.403], [8.286, 10.235, 6.691], [3.893, 2.119, 2.713], [10.599, 10.778, 7.752], [2.15, 1.625, 5.503], [4.727, 10.789, 7.708], [6.365, 3.005, 3.095], [5.562, 3.981, 8.112], [6.927, 1.36, 5.14], [9.711, 0.115, 0.638], [9.526, 8.312, 5.293], [8.523, 6.221, 9.794], [5.298, 6.923, 0.474], [3.915, 2.056, 8.206], [5.902, 6.516, 9.021], [0.339, 8.15, 3.466], [2.086, 3.318, 9.082], [8.532, 0.505, 3.25], [0.86, 0.845, 10.436], [5.307, 8.968, 10.066], [2.975, 2.34, 0.461], [2.015, 0.619, 8.044], [1.872, 6.546, 5.071], [6.827, 4.165, 0.066]], "Si": [[2.98, 5.412, 4.881], [10.73, 4.198, 0.512], [10.455, 1.235, 10.818]], "Ta": [[4.085, 0.674, 1.272], [7.744, 3.802, 1.728], [3.662, 4.037, 8.063], [7.731, 8.653, 5.848], [1.097, 9.924, 7.654], [0.071, 7.34, 5.143], [5.912, 8.843, 0.791], [4.443, 8.962, 6.968], [8.748, 2.009, 4.555], [1.395, 9.545, 2.689], [8.023, 0.154, 1.484], [2.446, 1.603, 9.736], [5.155, 6.054, 2.408], [3.492, 0.875, 6.612], [8.782, 0.347, 8.066], [5.357, 1.792, 4.068], [2.448, 3.545, 2.087], [4.312, 7.077, 9.807]]}}, "run_times": ["melt and quench on the learned potential PET-MAD-S 1.6 (with VASP's single points, to correct its pressure), 6 runs (96 to 103 atoms): 6,289 to 12,061 s each on 4 vCPUs (AMD EPYC).", "r²SCAN+rVV10 relaxation in VASP, 6 runs (96 to 103 atoms): 684 to 3,056 s each on 16 vCPUs (AMD EPYC, Intel Xeon).", "r²SCAN response to a field in VASP, 4 runs (96 to 103 atoms): 1,640 to 2,334 s each on 16 vCPUs (AMD EPYC, Intel Xeon).", "r²SCAN+rVV10 force constants in VASP, 4 runs (96 to 103 atoms): 825 to 1,413 s each on 16 vCPUs (AMD EPYC, Intel Xeon).", "r²SCAN+rVV10 elastic constants in VASP, 6 runs (96 to 103 atoms): 1,591 to 3,097 s each on 16 vCPUs (AMD EPYC).", "HSE06 levels in VASP, 4 runs (96 to 103 atoms): 221 to 308 s each on 16 vCPUs (AMD EPYC, Intel Xeon).", "r²SCAN optical spectrum in VASP, 4 runs (96 to 103 atoms): 486 to 1,142 s each on 16 vCPUs (AMD EPYC, Intel Xeon).", "r²SCAN response to a field in VASP (again, by damped steps, as the Born charges had missed their sum rule), 2 runs (96 to 99 atoms): 2,353 to 2,363 s each on 16 vCPUs (AMD EPYC, Intel Xeon)."]}